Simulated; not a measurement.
{"series": "X–H → bare X + H in a nearby bond, in a cell of charge +1 (X is the site's own atom), at the dangling bond that H114 leaves in a stack of HfO₂/SiO₂ on Si(001), and in stacks of the same bonding, by the channel's share of Ge", "what_changes": "the channel's share of Ge", "about": "These values are gathered from the members' own records, and the series may have further members that aren't given here. A pair of members is compared in the methods that have both. The methods disagree on it if two put it in opposite orders, each by more than any stated margin, and it's otherwise too close to tell if one is within that margin. Signs are counted likewise. A percentage is null where the mean size is within the margin. Agreement between methods doesn't show that they're right.", "quantities": [{"quantity": "the reverse barrier, in eV", "methods_and_checks": [{"for": ["0%: a dangling bond on Si, backed by two Si and one O, with Si"], "about": "Plane-wave PAW DFT, with waves that fade out about a cutoff of 510 eV and end at 561, the one k-point (¼, ¼, ¼) and 0.01 eV of Gaussian smearing. A learned potential proposed each route, and r²SCAN and HSE06 each relaxed its ends and its elastic band, unless a member's note says otherwise. The other hybrids are single points on HSE06's path, and the other functionals on r²SCAN's. Each member has its own lowest route, so the partner atoms can differ, as well as what the series changes. A route has a start and an end. Each is this route's own local minimum, with the reactants or the products side by side, and their lowest form can lie well under it. Against 10 measured activation energies of H₂'s reaction with dangling bonds and of the H's loss, with zero-point terms, HSE06 was 0.35 eV off on average (16% of their size). That missed our marks, but beat predicting no change between like cases. The others' mean misses were: HISS 0.36 eV (17%), r²SCAN 0.39 eV (18%). At the Si and Ge of a channel, its barriers counted from H₂ in the gas were on average 0.33 eV too low (21%), and its energies to free an H atom 0.48 eV too high (18%). Some of the measured barriers count from H₂ dissolved in the oxide, which could move that first error by 0.1 eV (6%) either way. Those are all in Si, SiGe, SiC or SiO₂, and no other material's, passivant's or step's energy was checked. For HfO₂/SiO₂ on Si(001), the HSE06 barrier for holes from Si into amorphous SiO₂, as a mean over its interfaces, is 0.61 eV (14%) under the median of 4 laboratories' measurements. For HfO₂/SiO₂ on Si(001), the HSE06 barrier for holes from amorphous HfO₂ into amorphous SiO₂, as a mean over its interfaces, is 0.54 eV (53%) under the median of 2 laboratories' measurements. For HfO₂/SiO₂ on Si(001), the HSE06 barrier for electrons from the valence edge of Si into amorphous SiO₂, as a mean over its interfaces, is 0.63 eV (15%) under the median of 2 laboratories' measurements. "}, {"for": ["25%: a dangling bond on Si, backed by two Ge and one O, with Si₀.₇₅Ge₀.₂₅"], "about": "Plane-wave PAW DFT, with waves that fade out about a cutoff of 510 eV and end at 561, the one k-point (¼, ¼, ¼) and 0.01 eV of Gaussian smearing. A learned potential proposed each route, and r²SCAN and HSE06 each relaxed its ends and its elastic band, unless a member's note says otherwise. The other hybrids are single points on HSE06's path, and the other functionals on r²SCAN's. Each member has its own lowest route, so the partner atoms can differ, as well as what the series changes. A route has a start and an end. Each is this route's own local minimum, with the reactants or the products side by side, and their lowest form can lie well under it. Against 10 measured activation energies of H₂'s reaction with dangling bonds and of the H's loss, with zero-point terms, HSE06 was 0.35 eV off on average (16% of their size). That missed our marks, but beat predicting no change between like cases. The others' mean misses were: HISS 0.36 eV (17%), r²SCAN 0.39 eV (18%). At the Si and Ge of a channel, its barriers counted from H₂ in the gas were on average 0.33 eV too low (21%), and its energies to free an H atom 0.48 eV too high (18%). Some of the measured barriers count from H₂ dissolved in the oxide, which could move that first error by 0.1 eV (6%) either way. Those are all in Si, SiGe, SiC or SiO₂, and no other material's, passivant's or step's energy was checked. For HfO₂/SiO₂ on Si₀.₇₅Ge₀.₂₅(001), the HSE06 barrier for holes from amorphous HfO₂ into amorphous SiO₂, as a mean over its interfaces, is 0.54 eV (53%) under the median of 2 laboratories' measurements. "}, {"for": ["50%: a dangling bond on Si, backed by one Ge, one O and one Si, with Si₀.₅Ge₀.₅"], "about": "Plane-wave PAW DFT, with waves that fade out about a cutoff of 510 eV and end at 561, the one k-point (¼, ¼, ¼) and 0.01 eV of Gaussian smearing. A learned potential proposed each route, and r²SCAN and HSE06 each relaxed its ends and its elastic band, unless a member's note says otherwise. The other hybrids are single points on HSE06's path, and the other functionals on r²SCAN's. Each member has its own lowest route, so the partner atoms can differ, as well as what the series changes. A route has a start and an end. Each is this route's own local minimum, with the reactants or the products side by side, and their lowest form can lie well under it. Against 10 measured activation energies of H₂'s reaction with dangling bonds and of the H's loss, with zero-point terms, HSE06 was 0.35 eV off on average (16% of their size). That missed our marks, but beat predicting no change between like cases. The others' mean misses were: HISS 0.36 eV (17%), r²SCAN 0.39 eV (18%). At the Si and Ge of a channel, its barriers counted from H₂ in the gas were on average 0.33 eV too low (21%), and its energies to free an H atom 0.48 eV too high (18%). Some of the measured barriers count from H₂ dissolved in the oxide, which could move that first error by 0.1 eV (6%) either way. Those are all in Si, SiGe, SiC or SiO₂, and no other material's, passivant's or step's energy was checked. For HfO₂/SiO₂ on Si₀.₅Ge₀.₅(001), the HSE06 barrier for holes from amorphous HfO₂ into amorphous SiO₂, as a mean over its interfaces, is 0.54 eV (53%) under the median of 2 laboratories' measurements. For HfO₂/SiO₂ on Si₀.₅Ge₀.₅(001), the HSE06 barrier for electrons from Si₀.₅Ge₀.₅ into amorphous SiO₂, as a mean over its interfaces, is 0.75 eV (24%) under one laboratory's measurement. "}], "members": [{"member": "0%: a dangling bond on Si, backed by two Si and one O, with Si", "HSE06": 0.9, "HISS": 1.04, "r²SCAN": 0.87}, {"member": "25%: a dangling bond on Si, backed by two Ge and one O, with Si₀.₇₅Ge₀.₂₅", "note": "In r²SCAN H290 ends on Si1 alone, and not midway in a bond. The two paths differ in whether Ge10–H290 changes, so some of the functionals' spread may come from that.", "HSE06": 1.0, "HISS": 1.13, "r²SCAN": 1.08}, {"member": "50%: a dangling bond on Si, backed by one Ge, one O and one Si, with Si₀.₅Ge₀.₅", "HSE06": 0.88, "HISS": 1.02, "r²SCAN": 0.87}], "agreement": {"margin": 0.05, "all methods": {"on_each_member's_sign": {"agree": 3, "disagree": 0}, "on_each_pair's_order": {"agree": 2, "disagree": 0, "too_close_to_tell": 1}}, "HISS against HSE06": {"on_each_member's_sign": {"agree": 3, "disagree": 0}, "on_each_pair's_order": {"agree": 2, "disagree": 0, "too_close_to_tell": 1}, "mean_difference": 0.137, "mean_absolute_difference_as_percent_of_the_mean_size": 14.7, "mean_absolute_difference_in_changes_between_members_as_percent_of_their_mean_size": 8.3}, "r²SCAN against HSE06": {"on_each_member's_sign": {"agree": 3, "disagree": 0}, "on_each_pair's_order": {"agree": 2, "disagree": 0, "too_close_to_tell": 1}, "mean_difference": 0.0133, "mean_absolute_difference_as_percent_of_the_mean_size": 4.3, "mean_absolute_difference_in_changes_between_members_as_percent_of_their_mean_size": 91.7}}}, {"quantity": "the top's height over the separated reactants, with the site neutral, any molecule in the gas and any carrier at the band edge of the material that each member names, in eV", "methods_and_checks": [{"for": ["0%: a dangling bond on Si, backed by two Si and one O, with Si"], "about": "Plane-wave PAW DFT, with waves that fade out about a cutoff of 510 eV and end at 561, the one k-point (¼, ¼, ¼) and 0.01 eV of Gaussian smearing. A learned potential proposed each route, and r²SCAN and HSE06 each relaxed its ends and its elastic band, unless a member's note says otherwise. The other hybrids are single points on HSE06's path, and the other functionals on r²SCAN's. Each member has its own lowest route, so the partner atoms can differ, as well as what the series changes. A route has a start and an end. Each is this route's own local minimum, with the reactants or the products side by side, and their lowest form can lie well under it. Against 10 measured activation energies of H₂'s reaction with dangling bonds and of the H's loss, with zero-point terms, HSE06 was 0.35 eV off on average (16% of their size). That missed our marks, but beat predicting no change between like cases. The others' mean misses were: HISS 0.36 eV (17%), r²SCAN 0.39 eV (18%). At the Si and Ge of a channel, its barriers counted from H₂ in the gas were on average 0.33 eV too low (21%), and its energies to free an H atom 0.48 eV too high (18%). Some of the measured barriers count from H₂ dissolved in the oxide, which could move that first error by 0.1 eV (6%) either way. Those are all in Si, SiGe, SiC or SiO₂, and no other material's, passivant's or step's energy was checked. For HfO₂/SiO₂ on Si(001), the HSE06 barrier for holes from Si into amorphous SiO₂, as a mean over its interfaces, is 0.61 eV (14%) under the median of 4 laboratories' measurements. For HfO₂/SiO₂ on Si(001), the HSE06 barrier for holes from amorphous HfO₂ into amorphous SiO₂, as a mean over its interfaces, is 0.54 eV (53%) under the median of 2 laboratories' measurements. For HfO₂/SiO₂ on Si(001), the HSE06 barrier for electrons from the valence edge of Si into amorphous SiO₂, as a mean over its interfaces, is 0.63 eV (15%) under the median of 2 laboratories' measurements. "}, {"for": ["25%: a dangling bond on Si, backed by two Ge and one O, with Si₀.₇₅Ge₀.₂₅"], "about": "Plane-wave PAW DFT, with waves that fade out about a cutoff of 510 eV and end at 561, the one k-point (¼, ¼, ¼) and 0.01 eV of Gaussian smearing. A learned potential proposed each route, and r²SCAN and HSE06 each relaxed its ends and its elastic band, unless a member's note says otherwise. The other hybrids are single points on HSE06's path, and the other functionals on r²SCAN's. Each member has its own lowest route, so the partner atoms can differ, as well as what the series changes. A route has a start and an end. Each is this route's own local minimum, with the reactants or the products side by side, and their lowest form can lie well under it. Against 10 measured activation energies of H₂'s reaction with dangling bonds and of the H's loss, with zero-point terms, HSE06 was 0.35 eV off on average (16% of their size). That missed our marks, but beat predicting no change between like cases. The others' mean misses were: HISS 0.36 eV (17%), r²SCAN 0.39 eV (18%). At the Si and Ge of a channel, its barriers counted from H₂ in the gas were on average 0.33 eV too low (21%), and its energies to free an H atom 0.48 eV too high (18%). Some of the measured barriers count from H₂ dissolved in the oxide, which could move that first error by 0.1 eV (6%) either way. Those are all in Si, SiGe, SiC or SiO₂, and no other material's, passivant's or step's energy was checked. For HfO₂/SiO₂ on Si₀.₇₅Ge₀.₂₅(001), the HSE06 barrier for holes from amorphous HfO₂ into amorphous SiO₂, as a mean over its interfaces, is 0.54 eV (53%) under the median of 2 laboratories' measurements. "}, {"for": ["50%: a dangling bond on Si, backed by one Ge, one O and one Si, with Si₀.₅Ge₀.₅"], "about": "Plane-wave PAW DFT, with waves that fade out about a cutoff of 510 eV and end at 561, the one k-point (¼, ¼, ¼) and 0.01 eV of Gaussian smearing. A learned potential proposed each route, and r²SCAN and HSE06 each relaxed its ends and its elastic band, unless a member's note says otherwise. The other hybrids are single points on HSE06's path, and the other functionals on r²SCAN's. Each member has its own lowest route, so the partner atoms can differ, as well as what the series changes. A route has a start and an end. Each is this route's own local minimum, with the reactants or the products side by side, and their lowest form can lie well under it. Against 10 measured activation energies of H₂'s reaction with dangling bonds and of the H's loss, with zero-point terms, HSE06 was 0.35 eV off on average (16% of their size). That missed our marks, but beat predicting no change between like cases. The others' mean misses were: HISS 0.36 eV (17%), r²SCAN 0.39 eV (18%). At the Si and Ge of a channel, its barriers counted from H₂ in the gas were on average 0.33 eV too low (21%), and its energies to free an H atom 0.48 eV too high (18%). Some of the measured barriers count from H₂ dissolved in the oxide, which could move that first error by 0.1 eV (6%) either way. Those are all in Si, SiGe, SiC or SiO₂, and no other material's, passivant's or step's energy was checked. For HfO₂/SiO₂ on Si₀.₅Ge₀.₅(001), the HSE06 barrier for holes from amorphous HfO₂ into amorphous SiO₂, as a mean over its interfaces, is 0.54 eV (53%) under the median of 2 laboratories' measurements. For HfO₂/SiO₂ on Si₀.₅Ge₀.₅(001), the HSE06 barrier for electrons from Si₀.₅Ge₀.₅ into amorphous SiO₂, as a mean over its interfaces, is 0.75 eV (24%) under one laboratory's measurement. "}], "members": [{"member": "0%: a dangling bond on Si, backed by two Si and one O, with Si", "HSE06": 2.53, "HISS": 2.55, "r²SCAN": 2.63}, {"member": "25%: a dangling bond on Si, backed by two Ge and one O, with Si₀.₇₅Ge₀.₂₅", "note": "In r²SCAN H290 ends on Si1 alone, and not midway in a bond. The two paths differ in whether Ge10–H290 changes, so some of the functionals' spread may come from that.", "HSE06": 2.9, "HISS": 2.95, "r²SCAN": 3.01}, {"member": "50%: a dangling bond on Si, backed by one Ge, one O and one Si, with Si₀.₅Ge₀.₅", "HSE06": 3.0, "HISS": 3.07, "r²SCAN": 3.07}], "agreement": {"margin": 0.05, "all methods": {"on_each_member's_sign": {"agree": 3, "disagree": 0}, "on_each_pair's_order": {"agree": 3, "disagree": 0}}, "HISS against HSE06": {"on_each_member's_sign": {"agree": 3, "disagree": 0}, "on_each_pair's_order": {"agree": 3, "disagree": 0}, "mean_difference": 0.0467, "mean_absolute_difference_as_percent_of_the_mean_size": 1.7, "mean_absolute_difference_in_changes_between_members_as_percent_of_their_mean_size": 10.6}, "r²SCAN against HSE06": {"on_each_member's_sign": {"agree": 3, "disagree": 0}, "on_each_pair's_order": {"agree": 3, "disagree": 0}, "mean_difference": 0.0933, "mean_absolute_difference_as_percent_of_the_mean_size": 3.3, "mean_absolute_difference_in_changes_between_members_as_percent_of_their_mean_size": 8.5}}}]}